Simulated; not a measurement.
{"formula": "Ba2AuIn3", "space_group": "Cm", "property": "relaxed structure and formation energy", "method": {"name": "r²SCAN", "program": "dft", "known_error": "On alloys and other crystals with few anions or none in our tests, it missed measured formation enthalpies by 0.05 eV per atom and volumes by 1.5% on average. Its competing phases and elements may have used any of our builds. Put on one zero, their energies agreed within 0.13 meV per atom in nine of ten, but about one magnetic run in fifty ended in another state."}, "notes": ["A learned potential took the relaxation's first steps, and DFT finished it. No distortion of lower symmetry was looked for, except any that an order of spins or orbitals brings, so the crystal may be unstable against one.", "The values with spin–orbit coupling rest on a further run, with no atom moved and the spins started along c. All the others leave it out.", "The hull is built from a list of measured and predicted phases of these elements, in the same method. Most of those were relaxed by a learned potential and then loosely by DFT, which in a few left the potential's cell as it was.", "In our tests the cohesive energies of 22 transition metals missed by 0.4 eV per atom on average, and a compound carries its elements' errors in proportion.", "The states at the Fermi level are averaged over about 0.1 eV.", "A label such as Ba1 counts that element's sites, in the structure's order.", "The formation energy is relative to bcc Ba, fcc Au and tetragonal In.", "Our list of phases has no other structure of this formula, so none was compared."], "caution": "Some of these results are doubtful; see the notes after them.", "values": {"formation_energy_eV_per_atom": -0.655, "energy_above_hull_meV_per_atom": 40, "cohesive_energy_eV_per_atom": 3.1, "band_gap_eV": 0.0, "states_at_fermi_level_per_eV_per_atom": 0.64, "unenhanced_sommerfeld_coefficient_mJ_per_K2_per_mol_of_atoms": 1.5, "density_g_per_cm3": 7.26, "volume_Å3_per_atom": 31.13, "magnetic_order": "ferromagnetic", "kind_of_order_is_decided_in_this_method": false, "net_moment_μB_per_formula_unit": 0.32, "formation_energy_with_spin_orbit_eV_per_atom": -0.66, "band_gap_with_spin_orbit_eV": 0.0, "states_at_fermi_level_with_spin_orbit_per_eV_per_atom": 0.65, "dimensions_of_bonding": 3, "is_polar": true, "nearest_neighbours_Å": {"Au–In": 2.91, "In–In": 3.0, "Ba–In": 3.45, "Ba–Au": 3.5}, "neighbours": {"Ba1": "9 In at 3.45 to 3.80 Å, 3 Au (2 at 3.71 and 1 at 3.85 Å) and 4 Ba (1 at 4.20, 2 at 4.34 and 1 at 4.38 Å)", "Ba2": "3 Au (1 at 3.50 and 2 at 3.54 Å), 9 In at 3.54 to 3.87 Å and 4 Ba (1 at 4.20, 2 at 4.34 and 1 at 4.38 Å)", "Au": "4 In (2 at 2.91, 1 at 3.00 and 1 at 3.23 Å) and 6 Ba at 3.50 to 3.85 Å", "In1": "3 In (2 at 3.00 and 1 at 3.14 Å), 1 Au at 3.23 Å and 6 Ba at 3.54 to 3.80 Å", "In2": "3 In (2 at 3.00 and 1 at 3.10 Å), 1 Au at 3.00 Å and 6 Ba at 3.45 to 3.87 Å", "In3": "2 Au at 2.91 Å, 2 In at 3.10 and 3.14 Å and 6 Ba at 3.56 to 3.85 Å"}, "lowest_mixture_of_other_formulas": [{"formula": "BaIn2", "space_group": "Imma", "share_of_atoms": 0.75, "formation_energy_eV_per_atom": -0.655, "structure_is_from": "the Materials Project"}, {"formula": "BaAu2", "space_group": "P6/mmm", "share_of_atoms": 0.25, "formation_energy_eV_per_atom": -0.816, "structure_is_from": "the Materials Project"}], "energy_above_that_mixture_meV_per_atom": 40}, "structure": {"cell": {"a": 11.936, "b": 5.065, "c": 8.398, "beta": 132.63}, "sites": [["Ba", "2a", 0, 0, 0], ["Ba", "2a", 0.0992, 0, 0.6064], ["Au", "2a", 0.3846, 0, 0.5894], ["In", "2a", 0.388, 0, 0.2086], ["In", "2a", 0.7057, 0, 0.0204], ["In", "2a", 0.7246, 0, 0.4076]], "relaxed_in": "r²SCAN", "before_relaxation": {"source": "a calculated one from the Materials Project", "space_group": "Cm", "cell": {"a": 12.02, "b": 5.125, "c": 8.425, "beta": 132.13}, "sites": [["Ba", "2a", 0, 0, 0], ["Ba", "2a", 0.0927, 0, 0.6003], ["Au", "2a", 0.3816, 0, 0.5825], ["In", "2a", 0.3836, 0, 0.203], ["In", "2a", 0.7028, 0, 0.0181], ["In", "2a", 0.7201, 0, 0.407]]}}, "notes_on_the_results": {"notes": ["The magnetic order is undecided, since no order with opposed spins was tried. DFT often gives a metal weak moments that the real one lacks, so this one's may not be real."]}, "run_times": {"relaxation_and_ground_state": ["r²SCAN single point, 4 runs (6 atoms): from 14 s (180 k-points, light settings) to 30 s (180 k-points, spin-polarised, light settings) on 4 vCPUs (AMD EPYC), summing to 81 s.", "r²SCAN single point (6 atoms, 500 k-points, spin-polarised): 27 s on 16 vCPUs (AMD EPYC).", "r²SCAN relaxation (6 atoms, 240 k-points, spin-polarised, 6 steps): 41 s on 16 vCPUs (AMD EPYC).", "r²SCAN single point with band energies (6 atoms, 500 k-points, bands at 362 k-points, spin-polarised): 41 s on 16 vCPUs (AMD EPYC).", "r²SCAN single point with density of states (6 atoms, 135 k-points, 1,080-point k-mesh for the density of states, spin-polarised): 19 s on 16 vCPUs (AMD EPYC).", "r²SCAN+SOC single point with density of states (6 atoms, 135 k-points, 1,080-point k-mesh for the density of states): 90 s on 16 vCPUs (AMD EPYC).", "Together these used 64 vCPU-minutes."]}}